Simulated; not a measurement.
{"material": "amorphous SiO₂/largely crystalline HfO₂ with an oxide layer of 75% Dy and 25% Rb", "family": "dipole layers between amorphous silica and largely crystalline hafnia", "design": {"dopant": "Rb", "codopant": "Dy", "share": 75}, "added_cations_1e14_per_cm2": {"Dy": 5.44, "Rb": 1.81}, "method": "Learned potentials made this structure. NEP89 quenched the two films, and PET-MAD relaxed them, and then, with every mass set to 25 u, melted the middle of the stack at 5000 K, held it at 3200 K for 4.5 ps, cooled it to 1400 K in 9 ps and then to 100 K, and relaxed it. r²SCAN in our DFT code at 500 eV (PAW, Γ point, dipole correction) then relaxed it for up to 12 steps, towards 0.12 eV/Å. Atoms tagged 0 stayed where the potentials put them, and those tagged 2 moved as one body. The undoped stacks' and crystalline oxides' values were calculated beforehand in our DFT code, with the same PAW files. A threshold shift is the vacuum step of a blank, which is the same stack with a layer of HfO₂, less this stack's. The learned potential is poor for open 4f shells, so it melted Y in place of Dy, and only the DFT relaxation tells the two apart. There Dy is trivalent, with its 4f electrons held in the core, so their levels are left out of the gap.", "check_against_measurements": "This method missed its check: for six elements, differences between mean shifts were 0.32 V off, where 0.25 was allowed and predicting no change gives 0.44. That supports a large change's direction, and not its size. The other quantities are unchecked. Measured with Dy alone, in other stacks: about −0.25 V from a 1 nm cap, of which an unknown share reached the interface (Van Elshocht et al., Journal of Vacuum Science and Technology B 27, 209, 2009). No measured shift was compared for Rb.", "limits": "There is no silicon channel, gate metal or fixed charge, and the layer was put at the interface by hand. The potentials have no explicit long-range electrostatics. PET-MAD's energies favour large dipoles more than r²SCAN's do, so it probably exaggerates differences between layers. The slab's free faces can set its gap. The melt's height is fixed by an assumed volume for each oxide, which the added thickness mostly repeats.", "note": "This is one small glass. Its step scatters from glass to glass by 0.6 to 1.2 V, depending on the layer, so only the mean of many is a prediction. A state's shares are as our DFT code divides it among the atoms, and another division would give other shares.", "caution": "Some of these results are doubtful; see the notes after them.", "zero_of_the_shifts": "The blank only adds HfO₂ to HfO₂, which should shift nothing, yet its vacuum step lies 0.26 ± 0.05 V from that of the stack with no layer, for an unknown cause. So the zero of these shifts is unsure by about that much, and those from the blank were mostly more negative than the measured ones.", "threshold_shift_of_all_cells_V": {"mean": -0.789, "standard_error": 0.092, "cells": 127, "mean_from_the_stack_with_no_layer": -0.521}, "r2SCAN": {"vacuum_step_hafnia_less_silica_eV": -1.102, "slab_gap_eV": 4.097, "highest_filled_state_shares": {"O": 0.94, "Si": 0.02, "Hf": 0.01, "Rb": 0.0, "Dy": 0.03}, "lowest_empty_state_shares": {"O": 0.56, "Si": 0.05, "Hf": 0.18, "Rb": 0.08, "Dy": 0.13}, "threshold_shift_V": 0.354, "largest_force_left_eV_per_angstrom": 0.066, "dopants": {"Dy": {"effective_coordination_number": 5.17, "oxygen_bond_angstrom": 2.263, "share_of_its_oxygens_on_Si": 0.42, "share_of_its_oxygens_on_Hf": 0.54}, "Rb": {"effective_coordination_number": 6.61, "oxygen_bond_angstrom": 3.094, "share_of_its_oxygens_on_Si": 0.53, "share_of_its_oxygens_on_Hf": 0.47}}, "Si_O_Si_bridges": 43, "oxygens_on_one_Si": 9, "O_O_bonds": 0}, "structure_from_the_learned_potentials": {"cell_angstrom": [10.5, 10.5, 29.0], "elements": "O Si Si O Si Si O O O O O O O O Si Si O Si O O Si O Si O O O O O O O O O Si Si Si Si O Si O O O O O O O O O Si Si Si O O Si O Si Si Si O O Si O Si O O O O O O O O Si O O O O Hf O Hf Hf O O Hf O O Hf O O O O O O O O O Hf O O O O Hf Hf O Hf Hf Hf O O Hf O Hf O O Hf Hf Hf O Hf O Hf Hf O Hf O O O O O O O O O O O O Hf O O Hf O O Hf Hf O O O Rb Rb O Dy O O O O Dy Dy Dy O Dy O O Dy O", "tags": "001111010100100111101010100001111000001110011111100001000101111000001001212112212111211222221112121212211222212222211212111111122121111222211212111111111111111111", "positions_angstrom": [[3.792, 8.636, 7.592], [7.759, 6.128, 5.859], [9.562, 2.998, 9.31], [4.928, 9.942, 12.259], [0.738, 8.199, 9.036], [1.702, 10.175, 11.113], [2.529, 9.743, 5.663], [4.092, 5.123, 9.76], [0.84, 8.974, 7.466], [9.745, 7.283, 9.073], [9.82, 1.981, 7.994], [0.315, 0.647, 5.974], [1.776, 7.253, 9.778], [5.934, 2.507, 5.568], [5.158, 8.145, 8.333], [5.074, 0.015, 13.779], [6.845, 1.91, 12.315], [3.187, 1.211, 8.942], [4.409, 6.763, 16.4], [5.305, 6.587, 7.951], [1.714, 2.767, 10.913], [7.894, 6.068, 7.47], [6.093, 5.196, 12.872], [7.062, 10.428, 5.523], [6.225, 2.846, 9.885], [6.581, 5.103, 5.411], [7.075, 1.338, 7.721], [5.059, 8.904, 5.285], [7.426, 7.683, 5.45], [5.024, 8.453, 9.932], [2.046, 9.251, 12.338], [6.066, 0.292, 10.051], [7.247, 2.966, 11.148], [0.003, 4.905, 5.998], [1.467, 10.311, 6.748], [2.9, 5.617, 5.792], [6.392, 8.9, 7.591], [5.436, 4.038, 5.876], [2.048, 3.937, 11.917], [6.662, 5.507, 14.378], [8.626, 2.361, 10.487], [0.161, 3.307, 5.845], [8.515, 2.015, 5.672], [7.257, 4.431, 11.903], [1.386, 1.235, 11.483], [0.477, 3.269, 9.994], [2.896, 2.492, 9.822], [7.36, 1.763, 13.855], [6.076, 1.52, 8.969], [7.073, 1.446, 6.102], [10.377, 5.223, 7.597], [4.625, 1.343, 8.3], [3.629, 8.592, 5.956], [8.846, 4.536, 9.352], [6.535, 8.962, 5.952], [9.963, 1.967, 6.374], [4.356, 5.309, 8.216], [1.636, 10.24, 15.549], [9.2, 5.596, 5.277], [4.858, 3.036, 14.318], [3.306, 10.455, 10.175], [4.892, 9.884, 10.66], [0.673, 9.602, 9.999], [1.372, 5.433, 5.324], [4.016, 4.548, 5.205], [2.956, 5.472, 7.417], [5.168, 4.098, 7.491], [2.117, 0.875, 7.821], [8.906, 1.969, 14.022], [3.246, 7.139, 5.384], [9.157, 5.873, 8.45], [6.686, 0.227, 14.189], [4.31, 7.404, 23.795], [9.542, 6.228, 18.31], [0.813, 10.219, 23.75], [6.248, 10.379, 19.598], [4.316, 9.35, 19.966], [0.812, 3.599, 22.26], [4.313, 8.85, 22.273], [4.29, 6.447, 19.998], [6.064, 5.014, 21.779], [2.728, 5.053, 19.633], [7.774, 6.184, 20.102], [6.395, 9.188, 18.007], [4.311, 3.598, 22.262], [9.612, 9.494, 15.554], [2.582, 9.161, 17.966], [6.064, 10.264, 21.789], [0.811, 4.964, 23.735], [7.81, 10.218, 23.75], [7.814, 4.965, 23.735], [2.562, 5.012, 21.779], [2.311, 4.052, 17.941], [1.212, 2.469, 16.247], [2.387, 10.367, 19.637], [7.809, 2.16, 23.791], [7.621, 3.68, 20.041], [7.809, 7.405, 23.794], [9.387, 8.934, 18.099], [6.061, 6.26, 23.365], [7.969, 7.556, 18.633], [4.31, 2.158, 23.793], [0.812, 8.852, 22.276], [0.99, 2.519, 18.402], [9.73, 10.366, 19.617], [2.563, 2.484, 21.978], [9.562, 7.738, 21.984], [7.812, 8.851, 22.274], [9.561, 10.264, 21.794], [6.015, 5.145, 19.693], [6.061, 7.737, 21.982], [2.561, 10.265, 21.791], [9.561, 6.259, 23.365], [9.56, 1.017, 23.374], [2.561, 6.26, 23.365], [0.829, 9.112, 20.141], [9.358, 4.816, 19.628], [0.812, 2.16, 23.79], [0.632, 8.984, 16.897], [6.061, 1.013, 23.372], [6.609, 4.332, 17.624], [6.225, 5.913, 16.336], [0.197, 0.516, 17.809], [8.047, 1.008, 19.547], [2.687, 6.312, 13.838], [0.784, 1.251, 20.065], [2.787, 1.392, 18.384], [9.561, 2.485, 21.98], [4.316, 10.216, 23.747], [2.528, 6.529, 18.25], [4.313, 4.964, 23.736], [6.026, 6.705, 18.335], [8.07, 1.208, 16.655], [0.819, 4.089, 20.063], [4.11, 7.72, 18.421], [9.562, 5.012, 21.778], [6.06, 2.485, 21.979], [7.81, 3.6, 22.261], [2.562, 7.738, 21.983], [4.355, 3.897, 20.088], [7.476, 2.415, 18.147], [2.562, 1.015, 23.373], [7.864, 9.015, 20.169], [0.812, 7.405, 23.794], [3.952, 3.538, 15.536], [10.222, 5.698, 11.658], [9.583, 5.257, 15.782], [4.426, 9.544, 14.849], [10.127, 1.129, 15.612], [4.89, 4.026, 13.034], [6.416, 2.755, 14.758], [1.267, 7.384, 15.918], [4.311, 1.484, 13.979], [3.034, 1.321, 16.247], [2.541, 8.401, 14.298], [7.562, 9.585, 16.149], [5.765, 1.446, 18.5], [3.319, 5.779, 11.611], [9.518, 3.287, 18.196], [7.632, 7.285, 16.447], [2.641, 5.51, 16.101], [5.348, 6.394, 12.174]]}, "structure_after_r2SCAN": {"cell_angstrom": [10.5, 10.5, 29.0], "elements": "O Si Si O Si Si O O O O O O O O Si Si O Si O O Si O Si O O O O O O O O O Si Si Si Si O Si O O O O O O O O O Si Si Si O O Si O Si Si Si O O Si O Si O O O O O O O O Si O O O O Hf O Hf Hf O O Hf O O Hf O O O O O O O O O Hf O O O O Hf Hf O Hf Hf Hf O O Hf O Hf O O Hf Hf Hf O Hf O Hf Hf O Hf O O O O O O O O O O O O Hf O O Hf O O Hf Hf O O O Rb Rb O Dy O O O O Dy Dy Dy O Dy O O Dy O", "tags": "001111010100100111101010100001111000001110011111100001000101111000001001212112212111211222221112121212211222212222211212111111122121111222211212111111111111111111", "positions_angstrom": [[3.792, 8.636, 7.592], [7.759, 6.128, 5.859], [9.555, 2.998, 9.299], [4.889, 9.863, 12.206], [0.734, 8.199, 9.021], [1.724, 10.17, 11.076], [2.529, 9.743, 5.663], [4.101, 5.058, 9.739], [0.84, 8.974, 7.466], [9.756, 7.288, 9.058], [9.82, 1.981, 7.994], [0.315, 0.647, 5.974], [1.784, 7.245, 9.758], [5.934, 2.507, 5.568], [5.158, 8.145, 8.333], [5.025, 0.12, 13.63], [6.714, 2.053, 12.177], [3.187, 1.23, 8.932], [4.187, 6.852, 15.903], [5.305, 6.587, 7.951], [1.704, 2.771, 10.9], [7.894, 6.068, 7.47], [5.963, 5.285, 12.561], [7.062, 10.428, 5.523], [6.198, 2.904, 9.755], [6.581, 5.103, 5.411], [7.075, 1.338, 7.721], [5.059, 8.904, 5.285], [7.426, 7.683, 5.45], [5.022, 8.455, 9.912], [2.121, 9.215, 12.252], [6.06, 0.314, 10.051], [7.199, 3.059, 11.012], [0.003, 4.905, 5.998], [1.467, 10.311, 6.748], [2.9, 5.617, 5.792], [6.392, 8.9, 7.591], [5.436, 4.038, 5.876], [1.995, 3.964, 11.884], [6.581, 5.545, 14.044], [8.574, 2.37, 10.433], [0.161, 3.307, 5.845], [8.515, 2.015, 5.672], [7.181, 4.569, 11.644], [1.396, 1.222, 11.463], [0.465, 3.238, 9.977], [2.891, 2.499, 9.816], [7.259, 1.899, 13.704], [6.071, 1.524, 8.95], [7.073, 1.446, 6.102], [10.377, 5.223, 7.597], [4.625, 1.343, 8.3], [3.629, 8.592, 5.956], [8.858, 4.542, 9.346], [6.535, 8.962, 5.952], [9.963, 1.967, 6.374], [4.356, 5.309, 8.216], [1.52, 10.189, 15.176], [9.2, 5.596, 5.277], [4.737, 3.116, 14.022], [3.304, 10.459, 10.134], [4.882, 9.885, 10.615], [0.679, 9.59, 9.981], [1.372, 5.433, 5.324], [4.016, 4.548, 5.205], [2.956, 5.472, 7.417], [5.168, 4.098, 7.491], [2.117, 0.875, 7.821], [8.796, 2.224, 13.767], [3.246, 7.139, 5.384], [9.157, 5.873, 8.45], [6.638, 0.334, 13.961], [4.082, 7.326, 23.317], [9.362, 6.216, 17.885], [0.585, 10.141, 23.272], [6.024, 10.349, 19.119], [4.094, 9.305, 19.507], [0.584, 3.521, 21.782], [4.085, 8.772, 21.795], [4.091, 6.402, 19.571], [5.836, 4.936, 21.301], [2.526, 5.008, 19.185], [7.552, 6.116, 19.644], [6.155, 9.13, 17.575], [4.084, 3.52, 21.784], [9.479, 9.465, 15.056], [2.387, 9.106, 17.517], [5.836, 10.186, 21.311], [0.583, 4.886, 23.257], [7.582, 10.14, 23.272], [7.586, 4.887, 23.257], [2.334, 4.934, 21.301], [2.108, 3.997, 17.518], [1.092, 2.406, 15.845], [2.143, 10.293, 19.182], [7.582, 2.082, 23.313], [7.405, 3.611, 19.562], [7.582, 7.327, 23.316], [9.084, 8.954, 17.575], [5.833, 6.182, 22.887], [7.756, 7.502, 18.194], [4.082, 2.08, 23.315], [0.584, 8.774, 21.798], [0.792, 2.472, 17.964], [9.494, 10.327, 19.156], [2.335, 2.406, 21.5], [9.334, 7.66, 21.506], [7.584, 8.773, 21.796], [9.333, 10.186, 21.316], [5.793, 5.085, 19.233], [5.833, 7.659, 21.504], [2.333, 10.187, 21.313], [9.333, 6.181, 22.887], [9.332, 0.939, 22.896], [2.334, 6.182, 22.887], [0.573, 9.03, 19.64], [9.145, 4.765, 19.162], [0.584, 2.082, 23.312], [0.41, 8.953, 16.45], [5.833, 0.935, 22.894], [6.404, 4.321, 17.19], [5.994, 5.93, 15.934], [0.008, 0.466, 17.364], [7.814, 0.969, 19.059], [2.53, 6.299, 13.559], [0.539, 1.186, 19.621], [2.586, 1.343, 17.999], [9.333, 2.407, 21.502], [4.088, 10.138, 23.269], [2.372, 6.47, 17.79], [4.085, 4.886, 23.258], [5.799, 6.67, 17.899], [7.972, 1.197, 16.201], [0.601, 4.027, 19.6], [3.921, 7.701, 17.997], [9.335, 4.934, 21.3], [5.832, 2.407, 21.501], [7.582, 3.522, 21.783], [2.334, 7.66, 21.505], [4.141, 3.834, 19.61], [7.27, 2.387, 17.664], [2.334, 0.937, 22.895], [7.644, 8.971, 19.697], [0.584, 7.327, 23.316], [3.787, 3.612, 15.198], [10.135, 5.775, 11.76], [9.324, 5.067, 15.35], [4.377, 9.777, 14.809], [10.042, 1.091, 15.15], [4.818, 4.079, 12.732], [6.256, 2.836, 14.6], [1.088, 7.351, 15.529], [4.228, 1.566, 13.646], [2.938, 1.262, 15.894], [2.639, 8.356, 14.201], [7.462, 9.562, 15.794], [5.559, 1.383, 17.947], [3.118, 5.923, 11.398], [9.314, 3.262, 17.72], [7.436, 7.252, 16.043], [2.421, 5.466, 15.709], [5.187, 6.517, 11.968]]}, "notes_on_the_results": {"known_limit": "Where our DFT code holds a lanthanide's 4f shell in the core, it uses pslibrary's PAW files with an added f projector. That projector was set by agreement with VASP, so a repeat in VASP isn't wholly independent. "}, "run_times": ["melt and quench of 2 cells with the learned potential PET-MAD, 64 runs (162 atoms): 2,013 to 7,165 s each on 4 vCPUs (AMD EPYC, Intel Xeon).", "r²SCAN relaxation in our DFT code, 127 runs (162 atoms): 134 to 1,082 s each on 16 vCPUs (AMD EPYC, Intel Xeon).", "HSE06 single point in our DFT code, 4 runs (162 atoms): 441 to 840 s each on 16 vCPUs (AMD EPYC, Intel Xeon)."]}